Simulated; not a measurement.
{"formula": "RbBO2", "space_group": "R-3c", "property": "infrared spectrum", "method": {"name": "r²SCAN, from the harmonic vibrations at Γ and the Born charges", "program": "dft", "known_error": "In our tests of r²SCAN on 200 measured infrared and Raman lines of 41 crystals, half of the frequencies were within 1.6% and nine in ten within 7%, soft ones worst, but no intensity was compared with a measurement."}, "notes": ["By symmetry, the optical modes are 4A1g + 12Eg, seen in Raman spectra alone; 7A2u + 11Eu, seen in infrared spectra alone; and 4A1u + 8A2g, seen in neither.", "Only a few kinds of bond are examined in naming a mode's motion, so it may also stretch others.", "The lines are at their harmonic, transverse frequencies. Stability away from Γ wasn't calculated. Intensities are areas, averaged over directions and for a mole of the formula as it's written. A relative one has the largest as 100, and is null where symmetry forbids the line. Brackets give the direction of the field that is absorbed. Only the main shares of the kinetic energy are given.", "The remaining notes are on the crystal's structure and ground state.", "The gap in r²SCAN is typically 20 to 30% too narrow, by our tests."], "caution": "Some of these results are doubtful; see the notes after them.", "values": {"infrared_active_lines": 18, "strongest_line_cm-1": 1418, "its_intensity_km_per_mol": 1094, "total_intensity_km_per_mol": 2405, "highest_polar_longitudinal_frequency_cm-1": 1495, "lines": [{"frequency_cm-1": 41, "symmetry": "A2g", "relative_intensity": null, "raman_active": false, "kinetic_energy": "Rb 45%, O 40%, B 16%"}, {"frequency_cm-1": 57, "symmetry": "A2u (∥ c)", "relative_intensity": 0, "raman_active": false, "kinetic_energy": "Rb 76%, O 19%"}, {"frequency_cm-1": 62, "symmetry": "Eg", "relative_intensity": null, "raman_active": true, "kinetic_energy": "Rb 98%"}, {"frequency_cm-1": 70, "symmetry": "Eu (⊥ c)", "relative_intensity": 0, "raman_active": false, "kinetic_energy": "Rb 99%"}, {"frequency_cm-1": 74, "symmetry": "A2g", "relative_intensity": null, "raman_active": false, "kinetic_energy": "Rb 93%"}, {"frequency_cm-1": 76, "symmetry": "Eg", "relative_intensity": null, "raman_active": true, "kinetic_energy": "Rb 74%, O 21%"}, {"frequency_cm-1": 81, "symmetry": "A1g", "relative_intensity": null, "raman_active": true, "kinetic_energy": "Rb 100%"}, {"frequency_cm-1": 93, "symmetry": "Eu (⊥ c)", "relative_intensity": 2, "raman_active": false, "kinetic_energy": "Rb 86%"}, {"frequency_cm-1": 102, "symmetry": "Eg", "relative_intensity": null, "raman_active": true, "kinetic_energy": "Rb 57%, O 35%"}, {"frequency_cm-1": 111, "symmetry": "A1u", "relative_intensity": null, "raman_active": false, "kinetic_energy": "Rb 100%"}, {"frequency_cm-1": 112, "symmetry": "A2u (∥ c)", "relative_intensity": 3, "raman_active": false, "kinetic_energy": "O 53%, Rb 31%, B 15%"}, {"frequency_cm-1": 120, "symmetry": "A2g", "relative_intensity": null, "raman_active": false, "kinetic_energy": "Rb 46%, O 41%"}, {"frequency_cm-1": 122, "symmetry": "Eg", "relative_intensity": null, "raman_active": true, "kinetic_energy": "O 61%, Rb 30%"}, {"frequency_cm-1": 123, "symmetry": "Eu (⊥ c)", "relative_intensity": 0, "raman_active": false, "kinetic_energy": "O 88%", "motion": "bends B₃O₆ groups"}, {"frequency_cm-1": 142, "symmetry": "A2u (∥ c)", "relative_intensity": 0, "raman_active": false, "kinetic_energy": "O 67%, Rb 24%", "motion": "turns B₃O₆ groups"}, {"frequency_cm-1": 147, "symmetry": "Eg", "relative_intensity": null, "raman_active": true, "kinetic_energy": "O 52%, Rb 34%", "motion": "shifts B₃O₆ groups"}, {"frequency_cm-1": 148, "symmetry": "A2g", "relative_intensity": null, "raman_active": false, "kinetic_energy": "O 76%, Rb 15%", "motion": "turns B₃O₆ groups"}, {"frequency_cm-1": 152, "symmetry": "Eu (⊥ c)", "relative_intensity": 7, "raman_active": false, "kinetic_energy": "O 49%, Rb 39%"}, {"frequency_cm-1": 175, "symmetry": "Eg", "relative_intensity": null, "raman_active": true, "kinetic_energy": "O 91%", "motion": "bends B₃O₆ groups"}, {"frequency_cm-1": 178, "symmetry": "Eu (⊥ c)", "relative_intensity": 1, "raman_active": false, "kinetic_energy": "O 87%", "motion": "turns B₃O₆ groups"}, {"frequency_cm-1": 179, "symmetry": "A2g", "relative_intensity": null, "raman_active": false, "kinetic_energy": "O 97%", "motion": "bends B₃O₆ groups"}, {"frequency_cm-1": 184, "symmetry": "A2u (∥ c)", "relative_intensity": 3, "raman_active": false, "kinetic_energy": "O 96%", "motion": "bends B₃O₆ groups"}, {"frequency_cm-1": 375, "symmetry": "Eu (⊥ c)", "relative_intensity": 2, "raman_active": false, "kinetic_energy": "O 97%", "motion": "bends B₃O₆ groups"}, {"frequency_cm-1": 382, "symmetry": "Eg", "relative_intensity": null, "raman_active": true, "kinetic_energy": "O 98%", "motion": "bends B₃O₆ groups"}, {"frequency_cm-1": 468, "symmetry": "Eg", "relative_intensity": null, "raman_active": true, "kinetic_energy": "O 80%, B 20%", "motion": "bends B₃O₆ groups"}, {"frequency_cm-1": 470, "symmetry": "Eu (⊥ c)", "relative_intensity": 0, "raman_active": false, "kinetic_energy": "O 79%, B 21%", "motion": "bends B₃O₆ groups"}, {"frequency_cm-1": 604, "symmetry": "A2g", "relative_intensity": null, "raman_active": false, "kinetic_energy": "O 64%, B 36%", "motion": "bends B₃O₆ groups"}, {"frequency_cm-1": 604, "symmetry": "A2u (∥ c)", "relative_intensity": 0, "raman_active": false, "kinetic_energy": "O 63%, B 37%", "motion": "bends B₃O₆ groups"}, {"frequency_cm-1": 605, "symmetry": "A1g", "relative_intensity": null, "raman_active": true, "kinetic_energy": "O 74%, B 26%"}, {"frequency_cm-1": 605, "symmetry": "A1u", "relative_intensity": null, "raman_active": false, "kinetic_energy": "O 73%, B 27%"}, {"frequency_cm-1": 702, "symmetry": "Eg", "relative_intensity": null, "raman_active": true, "kinetic_energy": "B 86%", "motion": "bends B₃O₆ groups"}, {"frequency_cm-1": 716, "symmetry": "Eu (⊥ c)", "relative_intensity": 0, "raman_active": false, "kinetic_energy": "B 85%, O 15%", "motion": "bends B₃O₆ groups"}, {"frequency_cm-1": 727, "symmetry": "A2u (∥ c)", "relative_intensity": 7, "raman_active": false, "kinetic_energy": "B 73%, O 27%", "motion": "bends B₃O₆ groups"}, {"frequency_cm-1": 755, "symmetry": "A2g", "relative_intensity": null, "raman_active": false, "kinetic_energy": "B 72%, O 28%", "motion": "bends B₃O₆ groups"}, {"frequency_cm-1": 771, "symmetry": "A1g", "relative_intensity": null, "raman_active": true, "kinetic_energy": "O 100%"}, {"frequency_cm-1": 771, "symmetry": "A1u", "relative_intensity": null, "raman_active": false, "kinetic_energy": "O 100%"}, {"frequency_cm-1": 953, "symmetry": "Eu (⊥ c)", "relative_intensity": 2, "raman_active": false, "kinetic_energy": "O 85%, B 15%", "motion": "stretches B–O"}, {"frequency_cm-1": 957, "symmetry": "Eg", "relative_intensity": null, "raman_active": true, "kinetic_energy": "O 85%, B 15%", "motion": "stretches B–O"}, {"frequency_cm-1": 1073, "symmetry": "A2g", "relative_intensity": null, "raman_active": false, "kinetic_energy": "B 51%, O 49%", "motion": "stretches B–O antisymmetrically"}, {"frequency_cm-1": 1074, "symmetry": "A2u (∥ c)", "relative_intensity": 0, "raman_active": false, "kinetic_energy": "B 51%, O 49%", "motion": "stretches B–O antisymmetrically"}, {"frequency_cm-1": 1202, "symmetry": "Eg", "relative_intensity": null, "raman_active": true, "kinetic_energy": "B 66%, O 34%", "motion": "stretches B–O"}, {"frequency_cm-1": 1218, "symmetry": "Eu (⊥ c)", "relative_intensity": 91, "raman_active": false, "kinetic_energy": "B 67%, O 33%", "motion": "stretches B–O"}, {"frequency_cm-1": 1418, "symmetry": "Eu (⊥ c)", "relative_intensity": 100, "raman_active": false, "kinetic_energy": "B 71%, O 29%", "motion": "stretches B–O"}, {"frequency_cm-1": 1428, "symmetry": "Eg", "relative_intensity": null, "raman_active": true, "kinetic_energy": "B 71%, O 29%", "motion": "stretches B–O"}, {"frequency_cm-1": 1526, "symmetry": "A1u", "relative_intensity": null, "raman_active": false, "kinetic_energy": "B 73%, O 27%", "motion": "stretches B–O"}, {"frequency_cm-1": 1537, "symmetry": "A1g", "relative_intensity": null, "raman_active": true, "kinetic_energy": "B 74%, O 26%", "motion": "stretches B–O"}]}, "structure": {"cell": {"a": 13.178, "c": 7.719}, "sites": [["Rb", "18e", 0.4388, 0, 0.25], ["B", "18e", 0.1097, 0, 0.25], ["O", "18e", 0.2096, 0, 0.25], ["O", "18e", 0.8952, 0, 0.25]], "relaxed_in": "r²SCAN", "starting_structure": "a measured one from the Crystallography Open Database"}, "ground_state": {"method": "r²SCAN", "program": "dft", "energy_above_hull_meV_per_atom": 0, "magnetic_order": "none"}, "notes_on_the_results": {"notes": ["The second strongest line, at 1218 cm⁻¹, is 91% as strong as the strongest, so a small error could make them change places.", "The Born charges, as means over directions and each element's atoms, are 1.23 for Rb, 1.92 for B and −1.57 for O. A line's dipole needn't follow from the mean Born charges, since their principal values run from 0.55 to 2.95 for B and from −2.60 to −0.58 for O."]}, "run_times": {"this_property": ["r²SCAN DFPT Γ-point phonons, permittivity and Born charges with their ground state (24 atoms, 3×3×3 k-mesh, further k-points of its own for the field's response): 45 s on 16 vCPUs (Intel Xeon)."]}}